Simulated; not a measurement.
{"material": "amorphous Sb₄₈Ge₂₂Te₃₀", "family": "selector and phase-change alloys", "design": {"base": "Sb", "second": "Te", "second_percent": 30, "third": "Ge", "third_percent": 22, "fourth": null, "fourth_percent": 0}, "nominal_atomic_percent": {"Ge": 22.0, "Sb": 48.0, "Te": 30.0}, "method": "One cell of this glass, which learned potentials quenched from the melt and DFT then relaxed. One cell's values scatter about the glass's. The melts were cooled under a load, which was chosen to bring six trial glasses near their measured densities. So fast a quench leaves more disorder than a real glass has, and the composition may really crystallise or unmix. The cells were relaxed in r²SCAN+rVV10 at one k-point, without spin, first by VASP and then more tightly by our DFT code, which moved this cell's atoms by up to 0.03 Å. The density, the neighbours, the spectrum and HSE06's levels are our DFT code's, of the cells as it left them. The moduli, the formation energy and any dielectric constant are VASP's, of the cells as VASP had left them. A cell counts as relaxed if no force is over 0.15 eV/Å. A learned potential proposes how the ions follow a strain or a field, and directions in which it slides are pinned. That can leave one cell's modulus a fifth too high. The moduli are Voigt's averages, an upper bound. Neighbours are counted within 0.4 Å of the sum of their covalent radii but not across four-membered rings, and their means are over the atoms. The mean bond length averages each kind of bond's median. The formation energy is from the elements' crystals and molecules, whose runs had their own cutoff and k-meshes, with no correction. The electrons' responses are plain r²SCAN's. The spectrum is our DFT code's, of independent electrons on a 2×2×2 mesh, with the empty bands raised by HSE06's shift. Tauc's line is fitted where α is 100,000 to 400,000 per cm. The index is at 1550 nm, from that spectrum alone. The index leaves out the defects' absorption, below the Tauc gap or under 0.25 eV in r²SCAN. A nearly gapless cell's index can be a fifth from the others'. In plain r²SCAN this cell's gap is 0.36 eV at Γ, but it has none on the spectrum's mesh, so a gap at Γ overstates its band gap.", "check_against_measurements": {"summary": "Against measurements on chalcogenide films and glasses, this method's mean error, and its root-mean-square error in a change, were: density 3% low and 4% (32 cases, and 1 with no value); Young's modulus 14% low and 20% (32 cases); index 7% high and 11% (18 cases); dielectric constant κ 4% high and 24% (8 cases, and 2 with no value); Tauc gap 22% low and 29% (27 cases). Over amorphous materials of all sorts, they were 1% high and 2% for 50 bond lengths, and 1% high and 13% for 53 coordination numbers. Between like materials the Tauc gap did no better than predicting no change. There were too few cases to judge dielectric constant κ. No formation energy or thermal conductivity was compared. The check didn't have our DFT code's relaxation, spectra and levels, so the errors with those are untested.", "properties": {"density": {"bar": "met", "least_change_taken_as_resolved": "10%"}, "Young's modulus": {"bar": "missed, with an error in a change of 20%, against a bar of 13% and 44% for predicting no change", "least_change_taken_as_resolved": "22%"}, "refractive index": {"bar": "missed, with an error in a change of 11%, against a bar of 3.5% and 22% for predicting no change", "least_change_taken_as_resolved": "13%"}, "mean bond length": {"bar": "missed, with an error in a change of 2.7% among films, against a bar of 2% and 22% for predicting no change", "least_change_taken_as_resolved": "4%"}, "mean coordination number": {"bar": "missed, with an error in a change of 13% (15% among films), against a bar of 10% and 69% for predicting no change", "least_change_taken_as_resolved": "17%"}}, "failed": {"Tauc gap, between like materials": "an error in a change of 29%, against a bar of 9% and 24% for predicting no change"}}, "atoms_in_the_cell": {"Ge": 22, "Sb": 48, "Te": 30}, "density_g_per_cm3": 5.932, "youngs_modulus_gpa": null, "mean_coordination": 3.04, "mean_bond_length_angstrom": 2.782, "formation_energy_ev_per_atom": 0.088, "refractive_index": 5.488, "bulk_modulus_gpa": null, "shear_modulus_gpa": null, "hse06_gap_between_levels_at_gamma_ev": 0.496, "failures": ["It gave no response to a field. As VASP had left it, its gap in r²SCAN is under 0.25 eV, which is too narrow for a finite field."], "structure_from_the_learned_potential": {"cubic_cell_side_angstrom": 14.591, "positions_angstrom": {"Ge": [[5.776, 7.327, 6.604], [3.403, 11.249, 3.205], [0.847, 2.007, 7.242], [4.224, 5.977, 9.794], [5.347, 7.485, 11.379], [10.984, 5.692, 1.93], [9.262, 1.965, 1.871], [1.072, 4.36, 13.709], [12.904, 6.746, 13.182], [12.887, 12.012, 0.742], [1.038, 9.673, 14.58], [9.362, 14.522, 13.084], [4.956, 9.697, 10.286], [9.307, 0.764, 7.299], [10.851, 13.199, 1.457], [7.115, 0.935, 1.232], [8.214, 1.132, 5.115], [10.448, 11.521, 3.237], [13.725, 12.646, 8.479], [10.629, 6.342, 14.173], [10.241, 13.08, 7.041], [11.357, 11.596, 8.672]], "Sb": [[14.426, 7.468, 9.783], [12.101, 3.058, 4.585], [13.656, 12.688, 12.888], [2.302, 10.723, 11.096], [5.196, 2.53, 2.146], [8.04, 1.116, 9.593], [6.717, 13.506, 4.996], [12.488, 5.687, 6.023], [8.847, 8.338, 13.728], [10.699, 3.994, 9.482], [2.314, 12.682, 5.245], [4.6, 14.041, 10.702], [12.791, 3.778, 1.762], [3.207, 0.785, 7.066], [13.014, 9.299, 0.594], [9.32, 10.939, 10.323], [4.21, 13.024, 1.34], [12.952, 11.112, 4.357], [3.352, 7.627, 5.262], [1.992, 3.604, 3.587], [13.914, 0.985, 12.947], [10.951, 9.818, 12.376], [4.628, 2.006, 9.268], [3.806, 3.333, 5.831], [9.382, 4.229, 13.043], [2.727, 3.835, 10.53], [11.569, 2.102, 7.504], [3.424, 1.241, 13.658], [1.678, 4.517, 7.501], [8.729, 4.439, 2.644], [13.176, 4.117, 12.554], [1.652, 0.887, 11.321], [2.335, 12.976, 9.293], [3.368, 11.031, 7.363], [0.527, 10.911, 6.739], [1.77, 12.096, 13.594], [0.92, 5.846, 5.05], [10.514, 0.631, 3.707], [4.51, 7.341, 13.899], [13.835, 8.118, 7.034], [13.602, 4.204, 9.748], [6.655, 3.369, 4.603], [13.779, 1.254, 9.212], [13.814, 8.534, 3.281], [11.262, 7.42, 3.948], [9.074, 8.363, 9.023], [8.843, 11.529, 5.402], [6.619, 8.07, 2.679]], "Te": [[6.642, 13.416, 8.757], [9.832, 5.312, 7.146], [0.072, 5.808, 1.176], [14.159, 10.184, 10.674], [11.324, 9.544, 6.923], [0.05, 1.663, 4.694], [6.897, 0.775, 13.229], [7.95, 7.305, 5.065], [2.517, 9.044, 2.091], [6.128, 5.232, 8.137], [4.37, 3.8, 12.912], [5.052, 10.126, 14.342], [0.011, 12.693, 2.577], [1.835, 7.658, 12.976], [11.58, 7.359, 10.765], [6.567, 9.48, 8.084], [3.619, 0.426, 3.282], [0.967, 1.901, 0.519], [6.49, 11.036, 12.088], [5.588, 10.177, 4.27], [7.201, 4.71, 0.284], [4.515, 6.004, 3.215], [2.757, 7.788, 8.57], [10.753, 1.918, 14.336], [7.034, 13.033, 2.187], [12.624, 13.753, 6.142], [10.448, 0.046, 10.728], [9.425, 12.092, 14.083], [9.56, 9.375, 2.004], [7.894, 6.837, 11.31]]}}, "structure_relaxed_by_dft": {"cubic_cell_side_angstrom": 14.667, "positions_angstrom": {"Ge": [[5.776, 7.485, 6.725], [3.338, 11.332, 3.186], [1.043, 1.933, 7.352], [4.12, 6.049, 9.901], [5.323, 7.701, 11.335], [11.044, 5.693, 1.909], [9.349, 2.037, 1.804], [1.005, 4.14, 13.848], [12.945, 6.684, 13.18], [12.966, 11.966, 0.739], [1.044, 9.686, 14.617], [9.437, 14.665, 13.108], [5.109, 10.009, 10.381], [9.347, 0.753, 7.236], [11.034, 13.337, 1.399], [7.165, 1.058, 1.165], [8.191, 1.212, 5.1], [10.507, 11.617, 3.154], [13.786, 12.762, 8.477], [10.659, 6.333, 14.205], [10.225, 13.122, 6.979], [11.391, 11.689, 8.661]], "Sb": [[14.433, 7.485, 9.818], [12.224, 2.925, 4.695], [13.769, 12.64, 12.95], [2.307, 10.704, 11.097], [5.105, 2.561, 1.965], [8.174, 1.125, 9.569], [6.766, 13.612, 4.944], [12.493, 5.664, 5.983], [8.887, 8.352, 13.785], [10.884, 3.862, 9.499], [2.208, 12.681, 5.269], [4.581, 14.122, 10.837], [12.84, 3.731, 1.745], [3.509, 0.885, 7.104], [13.107, 9.278, 0.597], [9.417, 10.924, 10.363], [4.213, 13.196, 1.4], [12.942, 11.161, 4.355], [3.314, 7.759, 5.454], [2.021, 3.585, 3.719], [14.02, 0.792, 13.169], [11.025, 9.776, 12.413], [4.65, 2.045, 9.496], [3.94, 3.482, 5.914], [9.26, 4.291, 13.054], [2.609, 3.784, 10.675], [11.738, 1.858, 7.553], [3.727, 1.417, 14.049], [1.731, 4.51, 7.586], [8.757, 4.467, 2.624], [13.161, 4.032, 12.636], [1.607, 0.877, 11.438], [2.343, 13.066, 9.413], [3.364, 11.144, 7.414], [0.542, 10.939, 6.852], [1.794, 12.07, 13.602], [0.988, 5.842, 5.169], [10.455, 0.662, 3.712], [4.547, 7.494, 13.884], [13.784, 8.088, 7.054], [13.747, 4.108, 9.834], [6.795, 3.463, 4.673], [14.104, 1.165, 9.394], [13.814, 8.597, 3.284], [11.258, 7.441, 3.93], [9.118, 8.349, 9.052], [8.848, 11.6, 5.294], [6.523, 8.128, 2.724]], "Te": [[6.634, 13.557, 8.853], [9.948, 5.149, 7.146], [0.101, 5.711, 1.223], [14.196, 10.216, 10.542], [11.346, 9.588, 6.926], [0.18, 1.582, 4.814], [6.865, 0.739, 13.264], [7.899, 7.463, 5.127], [2.603, 9.13, 1.978], [6.079, 5.361, 8.224], [4.228, 4.011, 13.055], [5.026, 10.298, 14.348], [14.606, 12.76, 2.617], [1.851, 7.683, 13.028], [11.59, 7.322, 10.81], [6.68, 9.66, 8.116], [3.813, 0.49, 3.422], [1.039, 1.705, 0.62], [6.735, 11.083, 12.238], [5.491, 10.237, 4.299], [7.159, 4.781, 0.303], [4.476, 6.145, 3.389], [2.676, 7.882, 8.602], [10.83, 2.159, 14.282], [7.072, 13.198, 2.115], [12.679, 13.812, 6.165], [10.525, 14.623, 10.704], [9.574, 12.226, 14.102], [9.589, 9.448, 1.981], [7.868, 6.94, 11.328]]}}, "structure_as_vasp_had_left_it": {"cubic_cell_side_angstrom": 14.677, "positions_angstrom": {"Ge": [[5.778, 7.498, 6.733], [3.334, 11.342, 3.181], [1.047, 1.924, 7.355], [4.12, 6.047, 9.912], [5.331, 7.693, 11.353], [11.062, 5.697, 1.905], [9.358, 2.047, 1.803], [1.013, 4.133, 13.858], [12.968, 6.695, 13.184], [12.978, 11.97, 0.739], [1.042, 9.681, 14.625], [9.449, 0.004, 13.114], [5.109, 10.006, 10.404], [9.344, 0.77, 7.24], [11.052, 13.356, 1.399], [7.171, 1.065, 1.163], [8.179, 1.222, 5.101], [10.508, 11.635, 3.157], [13.792, 12.78, 8.493], [10.678, 6.341, 14.21], [10.219, 13.143, 6.986], [11.387, 11.717, 8.676]], "Sb": [[14.437, 7.488, 9.818], [12.241, 2.926, 4.7], [13.784, 12.642, 12.954], [2.314, 10.7, 11.106], [5.112, 2.576, 1.969], [8.178, 1.136, 9.585], [6.755, 13.625, 4.949], [12.496, 5.667, 5.982], [8.894, 8.357, 13.799], [10.897, 3.882, 9.51], [2.211, 12.693, 5.275], [4.59, 14.119, 10.853], [12.862, 3.728, 1.747], [3.518, 0.869, 7.106], [13.11, 9.275, 0.599], [9.411, 10.939, 10.377], [4.218, 13.205, 1.385], [12.948, 11.174, 4.364], [3.314, 7.777, 5.464], [2.023, 3.588, 3.714], [14.029, 0.792, 13.176], [11.038, 9.791, 12.426], [4.663, 2.038, 9.504], [3.942, 3.478, 5.917], [9.282, 4.295, 13.048], [2.607, 3.779, 10.68], [11.748, 1.863, 7.568], [3.721, 1.401, 14.05], [1.73, 4.508, 7.6], [8.763, 4.485, 2.619], [13.169, 4.034, 12.638], [1.627, 0.87, 11.457], [2.345, 13.07, 9.418], [3.367, 11.138, 7.418], [0.534, 10.951, 6.86], [1.805, 12.071, 13.617], [0.986, 5.846, 5.178], [10.456, 0.665, 3.72], [4.549, 7.483, 13.908], [13.794, 8.099, 7.045], [13.773, 4.116, 9.832], [6.775, 3.475, 4.658], [14.118, 1.158, 9.404], [13.827, 8.603, 3.295], [11.258, 7.452, 3.932], [9.128, 8.359, 9.056], [8.845, 11.608, 5.302], [6.533, 8.133, 2.723]], "Te": [[6.646, 13.568, 8.856], [9.942, 5.139, 7.141], [0.114, 5.719, 1.223], [14.203, 10.225, 10.547], [11.348, 9.606, 6.929], [0.188, 1.572, 4.812], [6.868, 0.751, 13.267], [7.907, 7.473, 5.136], [2.603, 9.126, 1.981], [6.081, 5.364, 8.228], [4.219, 4.01, 13.074], [5.028, 10.296, 14.373], [14.619, 12.772, 2.62], [1.855, 7.679, 13.028], [11.595, 7.331, 10.811], [6.681, 9.677, 8.126], [3.817, 0.491, 3.42], [1.038, 1.693, 0.629], [6.741, 11.088, 12.26], [5.491, 10.244, 4.301], [7.169, 4.785, 0.287], [4.473, 6.149, 3.398], [2.676, 7.887, 8.612], [10.853, 2.163, 14.293], [7.081, 13.209, 2.114], [12.682, 13.828, 6.171], [10.543, 14.639, 10.706], [9.58, 12.238, 14.113], [9.584, 9.46, 1.982], [7.883, 6.937, 11.336]]}}, "notes_on_the_results": {"why_null": "Values of youngs_modulus_gpa, bulk_modulus_gpa and shear_modulus_gpa that aren't known to be sound are left out."}, "run_times": ["melt and quench on a learned NEP in LAMMPS, and an anneal on PET-MAD-S 1.6, 6 runs (100 atoms): 1,079 to 1,379 s each on 4 vCPUs (AMD EPYC).", "r²SCAN+rVV10 relaxation in our DFT code, 6 runs (100 atoms): 69 to 181 s each on 8 vCPUs (AMD EPYC).", "r²SCAN optical spectrum and HSE06 levels in our DFT code, 6 runs (100 atoms): 110 to 136 s each on 16 vCPUs (AMD EPYC)."]}